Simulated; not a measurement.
{"formula": "BeSnAsP", "space_group": "I2_12_12_1", "property": "point defect", "of": {"defect": "P vacancy"}, "method": {"name": "r²SCAN supercell at one k-point, searched from several starting structures in PBEsol, corrected for its size, and set against HSE06's band edges", "program": "VASP 6.6.1, with our DFT code for the band edges and the permittivity, and pydefect 0.10.1 for the correction", "known_error": "Seven anion vacancies' levels were 0.6 eV from measured ones on average; formation energies were 0.5 eV off for Schottky and Frenkel pairs, nearly all in halides, and a like calculation of neutral oxygen vacancies was 0.8 eV off."}, "notes": ["Charges from +3 to −1 were calculated, in a supercell of 48 atoms whose images lie 10.3 Å apart. There, at one mean-value k-point, away from Γ, VASP relaxed twelve defect structures with PBEsol, and then, with r²SCAN, the best at each charge that the defect held. A relaxation stops, often at its first step in the second functional, once it is predicted to gain under 4 meV more in the first or 8 meV in the second, and that gain is counted. One that runs out of steps may have up to 50 meV left. The size correction (after Kumagai and Oba) uses a static permittivity of 12.4 to 12.6 by axis."], "structure": {"cell": {"a": 5.509, "b": 5.508, "c": 11.087}, "sites": [["Be", "4c", 0, 0.25, 0.1321], ["Sn", "4c", 0, 0.25, 0.6268], ["As", "4b", 0.25, 0.443, 0], ["P", "4a", 0.2026, 0, 0.25]], "relaxed_in": "r²SCAN", "starting_structure": "a calculated one from the Open Quantum Materials Database"}, "values": {"host_band_gap_eV": 1.38, "stable_charges": [1, 0, -1], "transition_levels": [{"charges": "+1/0", "above_valence_band_eV": 0.48, "below_conduction_band_eV": 0.9}, {"charges": "0/-1", "above_valence_band_eV": 0.85, "below_conduction_band_eV": 0.52}], "formation_energy_with_fermi_level_at_valence_band_top_eV": {"+1": 1.07, "0": 1.55, "-1": 2.41}, "formation_energy_with_fermi_level_in_mid_gap_eV": 1.55, "growth_for_these_energies": {"favours_the_defect": "most", "chemical_potentials_from_elements_at_0_K_eV": {"P": -0.49}, "in_equilibrium_with": ["the phases into which the crystal would decompose, in its place", "solid BeP₂ from the Materials Project", "solid Be₃P₂ (structure by analogy)"]}, "opposite_growth": {"chemical_potentials_from_elements_at_0_K_eV": {"P": -0.25}, "in_equilibrium_with": ["the phases into which the crystal would decompose, in its place", "elemental Sn", "solid BeP₂ from the Materials Project", "solid BeSnAs₂ from the Materials Project", "solid SnAs (structure by analogy)"], "adds_to_formation_energy_eV": 0.24}, "unpaired_electrons": {"+1": 0, "0": 1, "-1": 0}, "capture_of_a_carrier": {"charge_before": -1, "captures": "hole", "zero_phonon_line_eV": 0.85, "relaxation_energy_eV": 0.2, "mean_phonon_energy_meV": 23, "huang_rhys_factor": 8.8, "classical_barrier_to_nonradiative_capture_eV": 0.52, "emission_peak_if_radiative_eV": 0.65, "emission_width_at_300_K_eV": 0.25}}, "ground_state": {"method": "r²SCAN", "program": "our DFT code", "energy_above_hull_meV_per_atom": 8, "magnetic_order": "none"}, "notes_on_the_results": {"notes": ["Aligned by the mean electrostatic potential, HSE06's valence-band top lies 0.23 eV below r²SCAN's, and its conduction-band bottom 0.15 eV above r²SCAN's, whose gap is 0.99 eV with the supercell's settings. These values leave out spin–orbit coupling, which narrows the ground state's gap by 0.04 eV. Unless it is said below, a deep level stays put while those edges move, so its depth changes by that edge's shift.", "At a charge of +1, its 2 nearest Be (at first 2.20 Å away) move about 0.5 Å outwards, and its 2 nearest Sn (at first 2.54 Å away) move about 0.25 Å inwards. At a charge of 0, with one unpaired electron and 69% of the atoms' spin on two Sn and two As, its 2 nearest Be (at first 2.20 Å away) move about 0.45 Å outwards, and its 2 nearest Sn (at first 2.54 Å away) move about 0.3 Å inwards. At a charge of −1, its 2 nearest Be (at first 2.20 Å away) move about 0.35 Å outwards, and its 2 nearest Sn (at first 2.54 Å away) move about 0.4 Å inwards.", "These energies put the crystal 8 meV per atom above its competing phases of other formulas, which is within the functional's error, so it is taken as level with them, which narrows the chemical potentials' range or fixes them.", "At a charge of −1 the defect can capture a hole from the valence-band top, which frees 0.85 eV. The atoms then move, by 3.7 amu^½ Å in mass-weighted distance, and give 0.20 eV to phonons, so the emission peaks at 0.65 eV. Of that relaxation, 0.02 eV is the correction for the cell's size, mostly for the ions' polarisation beyond it. The motion and its forces are only those within the cell. By the forces that set off that motion, the phonons' mean energy is 23 meV, and so the Huang–Rhys factor is 8.8. That makes the band 0.16 eV wide at half its height in the cold, and 0.25 eV at 300 K. The two states' parabolas cross 0.52 eV up, which is the classical barrier to capture without light. Any error in HSE06's gap passes into these energies. Stiff modes rule the phonons' mean energy, so the Huang–Rhys factor is a lower bound. In our tests in GaN, this method's emission peaks were 0.15 to 0.9 eV too low.", "The remaining notes are on the crystal's structure and ground state.", "At its size, the gap in r²SCAN is typically 20 to 40% too narrow, by our tests, and can be under half the real one."]}, "run_times": {"this_property": ["Our DFT code, r²SCAN single point (8 atoms, 48 k-points): 8 s on 4 vCPUs (AMD EPYC).", "Our DFT code, HSE06 single point with band energies (8 atoms, 5×5×5 k-mesh, bands at 4 k-points): 99 s on 16 vCPUs (AMD EPYC).", "Our DFT code, r²SCAN single point with band energies (8 atoms, 128 k-points, bands at 4 k-points): 10 s on 4 vCPUs (AMD EPYC).", "Our DFT code, r²SCAN DFPT Γ-point phonons, permittivity and Born charges with their ground state (8 atoms, 128 k-points, 432-point k-mesh for the density and further k-points of its own for the field's response): 3.2 min on 16 vCPUs (AMD EPYC).", "pydefect, finite-size charge corrections, 12 runs: 2 to 3 s each on 4 vCPUs (AMD EPYC), summing to 27 s.", "Its runs, timed or not, include those on the perfect crystal, and any on an element, but not those behind its hull of competing phases."]}}